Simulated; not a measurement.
{"property": "cleavage", "host": "Cu3Pt", "host_structure": "L1₂", "plane": "(1 0 0)", "series": ["The cleavage of L1₂ Cu3Pt", "The cleavage of L1₂ crystals on (1 0 0)"], "definition": "The work of separation is the energy to part the crystal at a cut, per unit area, and so is the sum of the two new faces' energies. The rigid one moves the two sides apart with no atom relaxed, and the traction is its slope with the opening. The cut is the one with the lowest relaxed work that was found in the plane's own cell, and the lowest work also counts any wider cell that was searched. Griffith's toughness is the stress intensity at which a sharp mode-I crack on this plane releases the lowest work, by anisotropic elasticity in plane strain. It is given as a range over the directions of the crack's front. It leaves out lattice trapping and plastic flow, so a ductile metal's real toughness is far higher. The z axis is the plane's normal, so a slab's upper face is (1 0 0).", "method": "r²SCAN in VASP 6.6.1 (a patched build), on 20 atoms that are 18.4 Å thick, in a cell of 3.68 × 3.68 Å, with about 12.5 Å of vacuum once they're apart. The learned potential PET-MAD ranked 3 cuts of the plane's own cell, and searched the lowest for other forms, in 92 relaxations from shakes and bursts of heat. It searched 2 doubled cells likewise, for reconstructions and stepped cuts, in 232 more. r²SCAN then relaxed the starts that are listed, and every value and structure here is DFT's. No atom was added or removed, and a reconstruction of a longer period would be missed. Proposed forms in which a layer peels off were left out, since in a metastable crystal they begin another phase. So were clean faces on which the search's heat or hard shakes had put an atom on another element's site, or sunk one metal below another, which takes diffusion. The slab's middle, with 4 of its atoms, was held as in the crystal. The rest was relaxed on 64 k-points, and the energy is on 162 k-points, with Methfessel–Paxton smearing of 0.2 eV and, where its faces differ, a dipole correction. A relaxation had that only if the slab has a gap and its two vacuum levels differ by over 1 eV. The closed cell has the same points in the plane, and its cut was opened by lengthening its third vector, with fewer points along that as it opens, which can move the curve's tail by up to 3% of the work. All values are from plane waves to 600 eV and the PAW datasets Cu_GW and Pt_sv_GW. Stresses were corrected for the basis's Pulay stress. Moments, parallel on each face, were tried on any d elements among the atoms that lose bonds. A magnetic state is given if it's over 4 meV lower, so where moments are just setting in, a traction can be too high by a few per cent of the peak. PBEsol, RPBE and r²SCAN+rVV10 repeated the key energies, and the traction at r²SCAN's peak, as single points on its structures, strained to their own lattices, but for r²SCAN+rVV10, which is on r²SCAN's. The other functionals had the starting moments of r²SCAN's magnetic states, and tried no others. Bader's charges are from critic2. Neighbours are listed out to 3.18 Å, or to 1.22 times the nearest one's distance if that is more, and gaps are those on the k-mesh. There is no spin–orbit coupling, zero-point motion or temperature.", "known_errors": "The main method missed its check against published measurements, most of them taken from abstracts or at second hand: Griffith's toughness was off by 64% (1.3 MPa√m) at the median of 12 measured planes of metallic crystals, and too low in 9, as plastic flow adds to the real one, and the order was right in 60% of the pairs whose measurements differ by over 30%. The plane of lowest toughness was one that is seen to cleave most readily in 36 of 47 crystals. In a sample of planes, a finer k-mesh or a thicker slab moved the work by under 1%, but by 3% where a face reconstructs deeply. Single points in a second code, our DFT code, on the same structures gave most works within 2%, and all within about 4%. With dispersion a slab still attracts its images: twice the vacuum raised such functionals' works by up to 0.013 J/m², which is 3% of a layered crystal's. A harder search of the wider cells was then added wherever a wider form competes, except in metallic elements, but such a plane may have a still lower one. The traction is that of the cut of the lowest rigid work, and on the learned potential another cut's peak is over 10% lower in 4% of planes.", "rigid_work_of_separation_J_per_m2": {"r2SCAN": 3.83, "PBEsol": 4.05, "RPBE": 2.84, "r2SCAN+rVV10": 4.48}, "relaxed_work_of_separation_J_per_m2": {"r2SCAN": 3.8, "PBEsol": 4.02, "RPBE": 2.81, "r2SCAN+rVV10": 4.44}, "agreement_on_the_lowest_work": "The methods span 1.63 J/m², or 43% of their mean size.", "peak_traction_GPa": {"r2SCAN": 26.0, "PBEsol": 27.8, "RPBE": 20.7, "r2SCAN+rVV10": 28.1}, "agreement_on_the_traction": "The methods span 7.4 GPa, or 29% of their mean size.", "opening_at_the_peak_r2SCAN_ang": 0.6, "Griffith_toughness_r2SCAN_MPa_sqrt_m": [0.8, 0.84], "stiffness_along_the_normal_r2SCAN_GPa": 235, "cut": {"bonds_broken_in_the_cell": "4 Cu–Cu of 2.60 Å, 4 Cu–Pt of 2.60 Å", "outermost_atoms": "1 Cu + 1 Pt on the upper face and 2 Cu on the lower", "gap_between_its_atomic_planes_ang": 1.84, "bonds_broken_per_nm2": 59.0, "rigid_work_per_broken_bond_r2SCAN_eV": 0.41}, "perfect_crystal_r2SCAN": {"space_group": "Pm-3m (221)", "conventional_cell_to_which_the_indices_refer": {"a_ang": 3.682}, "atoms": [{"element": "Cu", "neighbours_ang": "8 Cu at 2.603, 4 Pt at 2.603", "bader_charge_e": 0.22}, {"element": "Pt", "neighbours_ang": "12 Cu at 2.603", "bader_charge_e": -0.67}]}, "rigid_opening_r2SCAN": {"columns": ["opening_ang", "energy_J_per_m2", "traction_GPa"], "rows": ["0 | 0.0 | -0.14", "0.15 | 0.094 | 13.6", "0.3 | 0.364 | 21.6", "0.45 | 0.718 | 25.1", "0.6 | 1.104 | 26.0", "0.8 | 1.61 | 24.3", "1.05 | 2.17 | 20.2", "1.4 | 2.771 | 14.2", "1.9 | 3.3 | 7.58", "2.6 | 3.641 | 3.09", "3.6 | 3.79 | 0.75", "apart | 3.832 | –"]}, "starts_on_the_coarser_mesh_r2SCAN": [{"start": "the rigid cut", "work_J_per_m2": 3.8, "ended": "as the one given"}, {"start": "the rigid cut", "cut": {"bonds_broken_in_the_cell": "8 Cu–Cu of 2.60 Å, 4 Cu–Pt of 2.60 Å", "outermost_atoms": "1 Cu on both faces", "shape": "it shares one atomic plane's atoms between the sides"}, "work_J_per_m2": 4.79}, {"start": "a shake of the best", "work_J_per_m2": 3.8}], "relaxed_slab_r2SCAN": {"work_function_eV": {"upper_face": 5.24, "lower_face": 4.59}, "outermost_atoms_of_the_upper_face": [{"element": "Pt", "depth_ang": 0.0, "moved_outwards_ang": -0.01, "moved_sideways_ang": 0.0, "neighbours_ang": "4 Cu at 2.581, 4 Cu at 2.603", "bader_charge_e": -0.56}, {"element": "Cu", "depth_ang": 0.01, "moved_outwards_ang": -0.03, "moved_sideways_ang": 0.0, "neighbours_ang": "4 Cu at 2.570, 4 Pt at 2.603", "bader_charge_e": 0.24}, {"element": "Cu", "depth_ang": 1.81, "moved_outwards_ang": 0.02, "moved_sideways_ang": 0.0, "neighbours_ang": "2 Cu at 2.570, 2 Pt at 2.581, 4 Cu at 2.603, 2 Cu at 2.614, 2 Pt at 2.614", "bader_charge_e": 0.26}], "outermost_atoms_of_the_lower_face": [{"element": "Cu", "depth_ang": 0.0, "moved_outwards_ang": -0.05, "moved_sideways_ang": 0.0, "neighbours_ang": "2 Pt at 2.554, 2 Cu at 2.562, 4 Cu at 2.603", "bader_charge_e": 0.11}, {"element": "Pt", "depth_ang": 1.77, "moved_outwards_ang": 0.02, "moved_sideways_ang": 0.0, "neighbours_ang": "4 Cu at 2.554, 4 Cu at 2.603, 4 Cu at 2.614", "bader_charge_e": -0.66}, {"element": "Cu", "depth_ang": 1.78, "moved_outwards_ang": 0.01, "moved_sideways_ang": 0.0, "neighbours_ang": "4 Cu at 2.562, 4 Pt at 2.603, 4 Cu at 2.606", "bader_charge_e": 0.24}], "structure": {"cell_ang": [[3.682, 0.0, 0.0], [0.0, 3.682, 0.0], [0.0, 0.0, 29.1]], "atoms_ang": ["Cu 0.000 -1.841 6.300", "Cu -1.841 0.000 6.300", "Cu -1.841 -1.841 8.082", "Pt 0.000 0.000 8.071", "Cu 0.000 -1.841 9.927", "Cu -1.841 0.000 9.927", "Cu -1.841 -1.841 11.771", "Pt 0.000 0.000 11.764", "Cu 0.000 -1.841 13.613", "Cu -1.841 0.000 13.613", "Cu -1.841 -1.841 15.454", "Pt 0.000 0.000 15.454", "Cu 0.000 -1.841 17.301", "Cu -1.841 0.000 17.301", "Cu -1.841 -1.841 19.140", "Pt 0.000 0.000 19.140", "Cu 0.000 -1.841 20.996", "Cu -1.841 0.000 20.996", "Cu -1.841 -1.841 22.789", "Pt 0.000 0.000 22.804"]}}, "run_times": ["r²SCAN relaxation of the crystal, in VASP (4 atoms): 344 s on 16 vCPUs (AMD EPYC).", "a search of cuts and their faces on the learned potential PET-MAD (20 atoms): 227 s on 16 vCPUs (AMD EPYC).", "r²SCAN relaxation of a slab, in VASP, 2 runs (20 atoms): 911 to 939 s each on 16 vCPUs (AMD EPYC, Intel Xeon).", "r²SCAN trial of moments, in VASP (20 atoms): 887 s on 16 vCPUs (AMD EPYC).", "r²SCAN relaxation of a slab, from a shake, in VASP (20 atoms): 4,997 s on 16 vCPUs (AMD EPYC).", "r²SCAN single point of a slab, in VASP, 4 runs (20 atoms): 467 to 2,898 s each on 16 vCPUs (AMD EPYC).", "r²SCAN single point of the closed cell, in VASP (20 atoms): 764 s on 16 vCPUs (AMD EPYC).", "r²SCAN single point of a partly opened cut, in VASP, 10 runs (20 atoms): 572 to 1,597 s each on 16 vCPUs (AMD EPYC, Intel Xeon).", "PBEsol relaxation of the crystal, in VASP (4 atoms): 61 s on 16 vCPUs (AMD EPYC).", "PBEsol single point of the closed cell, in VASP (20 atoms): 372 s on 16 vCPUs (AMD EPYC).", "PBEsol single point of a slab, in VASP, 2 runs (20 atoms): 425 to 886 s each on 16 vCPUs (AMD EPYC, Intel Xeon).", "PBEsol single point of a partly opened cut, in VASP (20 atoms): 464 s on 16 vCPUs (AMD EPYC).", "RPBE relaxation of the crystal, in VASP (4 atoms): 54 s on 16 vCPUs (Intel Xeon).", "RPBE single point of the closed cell, in VASP (20 atoms): 404 s on 16 vCPUs (AMD EPYC).", "RPBE single point of a slab, in VASP, 2 runs (20 atoms): 578 to 584 s each on 16 vCPUs (AMD EPYC).", "RPBE single point of a partly opened cut, in VASP (20 atoms): 500 s on 16 vCPUs (AMD EPYC).", "r²SCAN+rVV10 single point of the closed cell, in VASP (20 atoms): 640 s on 16 vCPUs (AMD EPYC).", "r²SCAN+rVV10 single point of a slab, in VASP, 2 runs (20 atoms): 1,759 to 2,189 s each on 16 vCPUs (AMD EPYC).", "r²SCAN+rVV10 single point of a partly opened cut, in VASP (20 atoms): 720 s on 16 vCPUs (AMD EPYC).", "a search of faces in a wider cell on the learned potential PET-MAD, 2 runs (40 atoms): 409 to 415 s each on 16 vCPUs (Intel Xeon).", "r²SCAN phonons and stiffness of the unstrained crystal, in VASP (32 atoms): 2,851 s on 32 vCPUs (AMD EPYC)."]}